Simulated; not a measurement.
{"formula": "Rb2LuScS4", "space_group": "P-3m1", "property": "phonon spectrum", "method": {"name": "harmonic phonons by finite displacements in r²SCAN+rVV10", "program": "The DFT code for the forces and phonopy 4.13 for the interpolation, with our own scripts for the force constants and sums", "known_error": "In our tests of r²SCAN on insulators without moments, the highest optical frequency at Γ, without any longitudinal shift, was typically 1.3% from the measured one (91 crystals) and the entropy at 298 K 1.2% (62), with nine in ten within about 6 and 4%, but one soft polar mode was 30% too low."}, "notes": ["The force constants are from frozen waves at 4 distinct wavevectors, on a superlattice that is at least 7 Å across.", "The LO–TO splitting is from Born charges and ε∞ found by perturbation theory with r²SCAN.", "The optical frequencies at Γ are without the shift of the longitudinal modes.", "On a superlattice under 10 Å across the displacements may be off by 5% or more, since it has few of the long waves on which they rest.", "The sums over the modes are given whether or not the crystal survives to each temperature, and leave out anharmonicity and thermal expansion.", "An instability between the calculated wavevectors could be missed, as could a weak one to a uniform strain.", "The Debye temperature is that of a Debye spectrum with the same mean frequency, and can lie far from the usual one, which rests on the sound waves.", "The dispersion's lines are in the reciprocal axes of the conventional cell, and run from Γ up to the wave that doubles the primitive cell. A point with * is interpolated, which is least sure for the lowest branches, and can make a real mode imaginary. At ζ = 0 the longitudinal modes have their shift for that direction. On a superlattice under 10 Å across, a low mode with * can be off by half or more, as one was in our test of HfVGe.", "The remaining notes are on the crystal's structure and ground state.", "The gap in r²SCAN+rVV10 is typically 20 to 30% too narrow, by our tests."], "values": {"has_imaginary_modes": false, "highest_frequency_cm-1": 361, "optical_frequencies_at_gamma_cm-1": [49, 49, 67, 67, 87, 87, 91, 117, 142, 189, 189, 207, 207, 214, 214, 226, 226, 275, 292, 302, 349], "highest_longitudinal_frequency_at_gamma_cm-1": 361, "frequencies_at_zone_boundary_cm-1": {"A": [25, 25, 34, 34, 46, 61, 73, 73, 85, 85, 134, 157, 189, 189, 207, 207, 214, 214, 226, 226, 293, 301, 308, 361], "M": [69, 72, 78, 85, 91, 95, 97, 100, 135, 142, 151, 198, 203, 213, 218, 221, 223, 239, 240, 250, 264, 286, 292, 298], "L": [69, 72, 78, 85, 91, 94, 97, 99, 135, 143, 151, 198, 203, 213, 218, 221, 223, 239, 240, 250, 264, 286, 292, 298]}, "dispersion_cm-1": {"(ζ, 0, 0)": {"ζ = 0": [0, 0, 0, 49, 49, 67, 67, 87, 87, 91, 117, 141, 189, 194, 207, 214, 214, 226, 226, 275, 292, 302, 328, 349], "ζ = 1/8*": [33, 37, 55, 63, 64, 68, 71, 93, 97, 99, 117, 139, 193, 200, 218, 221, 225, 230, 236, 270, 284, 297, 327, 336], "ζ = 1/4*": [58, 59, 69, 71, 76, 86, 86, 108, 114, 116, 138, 159, 196, 204, 218, 222, 234, 238, 251, 266, 270, 286, 290, 335], "ζ = 3/8*": [68, 71, 72, 82, 88, 92, 95, 103, 131, 136, 147, 190, 199, 215, 217, 220, 236, 239, 244, 250, 265, 269, 291, 319], "ζ = 1/2": [69, 72, 78, 85, 91, 95, 97, 100, 135, 142, 151, 198, 203, 213, 218, 221, 223, 239, 240, 250, 264, 286, 292, 298]}, "(ζ, ζ, 0)": {"ζ = 0": [0, 0, 0, 49, 49, 67, 67, 87, 87, 91, 117, 141, 189, 194, 207, 214, 214, 226, 226, 275, 292, 302, 328, 349], "ζ = 1/6*": [60, 69, 73, 75, 84, 87, 89, 108, 119, 126, 144, 167, 200, 208, 210, 221, 236, 241, 256, 264, 267, 284, 285, 324], "ζ = 1/4*": [71, 80, 82, 90, 91, 92, 93, 105, 130, 143, 166, 188, 203, 216, 223, 225, 234, 238, 252, 263, 265, 266, 276, 287], "ζ = 1/3*": [77, 82, 82, 91, 92, 92, 92, 121, 121, 145, 184, 184, 226, 226, 227, 228, 228, 238, 250, 258, 263, 263, 264, 264], "ζ = 1/2": [69, 72, 78, 85, 91, 95, 97, 100, 135, 142, 151, 198, 203, 213, 218, 221, 223, 239, 240, 250, 264, 286, 292, 298]}, "(0, 0, ζ)": {"ζ = 0": [0, 0, 0, 49, 49, 67, 67, 87, 87, 91, 117, 163, 189, 189, 207, 207, 214, 214, 226, 226, 292, 302, 308, 361], "ζ = 1/8*": [7, 7, 13, 47, 47, 68, 68, 86, 86, 87, 120, 162, 189, 189, 207, 207, 214, 214, 226, 226, 292, 302, 308, 361], "ζ = 1/4*": [15, 15, 26, 43, 43, 70, 70, 78, 86, 86, 126, 160, 189, 189, 207, 207, 214, 214, 226, 226, 292, 302, 308, 361], "ζ = 3/8*": [22, 22, 38, 38, 39, 68, 72, 72, 85, 85, 131, 158, 189, 189, 207, 207, 214, 214, 226, 226, 293, 301, 308, 361], "ζ = 1/2": [25, 25, 34, 34, 46, 61, 73, 73, 85, 85, 134, 157, 189, 189, 207, 207, 214, 214, 226, 226, 293, 301, 308, 361]}}, "density_of_states": {"bin_width_cm-1": 20, "percent_of_modes": [0, 1, 2, 12, 16, 5, 6, 5, 1, 5, 9, 13, 7, 10, 5, 2, 2, 0, 0]}, "mean_frequency_cm-1": 175, "mean_frequency_by_element_cm-1": {"Rb": 89, "Lu": 108, "Sc": 197, "S": 229}, "debye_temperature_of_the_mean_frequency_K": 336, "widest_gap_cm-1": 0, "zero_point_energy_meV_per_atom": 32.5, "vibrational_free_energy_meV_per_atom": {"50 K": 32, "100 K": 28, "200 K": 9, "298 K": -20, "600 K": -154, "1000 K": -390}, "vibrational_entropy_J_per_K_mol_atoms": {"50 K": 3.7, "100 K": 11.4, "200 K": 24.3, "298 K": 33.3, "600 K": 50.1, "1000 K": 62.7}, "isochoric_heat_capacity_J_per_K_mol_atoms": {"50 K": 7.2, "100 K": 15.2, "200 K": 21.5, "298 K": 23.3, "600 K": 24.5, "1000 K": 24.8}, "isochoric_specific_heat_at_298_K_J_per_g_K": 0.359, "mean_on_site_force_constant_N_per_m": {"Rb": 44, "Lu": 149, "Sc": 117, "S": 104}, "rms_displacement_along_one_axis_at_298_K_Å": {"Rb": 0.115, "Lu": 0.08, "Sc": 0.088, "S": 0.086}, "rms_displacement_along_one_axis_at_0_K_Å": {"Rb": 0.049, "Lu": 0.033, "Sc": 0.048, "S": 0.051}, "rms_displacement_by_axis_at_298_K_Å": {"Rb": {"c": 0.105, "perpendicular to c": 0.12}, "Lu": {"c": 0.089, "perpendicular to c": 0.076}, "Sc": {"c": 0.091, "perpendicular to c": 0.086}, "S": {"c": 0.088, "perpendicular to c": 0.086}}}, "structure": {"cell": {"a": 3.89, "c": 15.142}, "sites": [["Rb", "2d", "1/3", "2/3", 0.2531], ["Lu", "1a", 0, 0, 0], ["Sc", "1b", 0, 0, 0.5], ["S", "2d", "1/3", "2/3", 0.5906], ["S", "2d", "1/3", "2/3", 0.9029]], "relaxed_in": "r²SCAN+rVV10", "starting_structure": "a calculated one from the Open Quantum Materials Database"}, "ground_state": {"method": "r²SCAN+rVV10", "program": "dft", "energy_above_hull_meV_per_atom": 4, "magnetic_order": "none"}, "notes_on_the_results": {"notes": ["The zone's boundary is listed only where a wave doubles the cell. The softest mode there has 61% of its kinetic energy on Lu, 20% on Rb and 19% on S, and moves the atoms mostly perpendicular to c.", "The spectrum has no gap wider than 6 cm⁻¹."]}, "run_times": {"this_property": ["r²SCAN+rVV10 single point, 11 runs (8 atoms, 128 k-points): 15 to 49 s each on 4 vCPUs (Intel Xeon), summing to 7.0 min.", "r²SCAN+rVV10 single point, 22 runs (16 atoms, 64 k-points): 8 to 29 s each on 16 vCPUs, summing to 6.8 min.", "r²SCAN DFPT permittivity and Born charges with their ground state (8 atoms, 98 k-points, further k-points of its own for the field's response): 21 s on 16 vCPUs (Intel Xeon).", "phonopy, phonon spectrum and thermal properties from given force constants (8 atoms): 3 s on 4 vCPUs (AMD EPYC).", "phonopy, phonon density of states from given force constants (8 atoms): 2 s on 4 vCPUs (AMD EPYC).", "phonopy, phonon dispersion from given force constants (8 atoms): 2 s on 4 vCPUs (AMD EPYC).", "Together these used 2.4 vCPU-hours."]}}